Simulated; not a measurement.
{"formula": "CdTe", "space_group": "F-43m", "property": "the optical frequencies, with the atoms that move in each", "method": {"name": "lattice dynamics at Γ, starting from the crystal as relaxed in vdW-DF-cx", "program": "VASP 6.6.1", "run_in": "vdW-DF-cx", "as_run": ["VASP calculated the vibrations at Γ from displacements in vdW-DF-cx, for the relaxed crystal."], "in_general": "The harmonic frequencies at the zone centre of the primitive cell are calculated in the ground state's own method and magnetic order, for a metal or an insulator. They leave out the longitudinal shift, anharmonicity and the rest of the zone, so they can't show that a crystal is stable. Against 15 or more crystals' measurements, r²SCAN's and HSE06's highest frequency was typically 2 or 3% off, more if soft. Our DFT code gives the force constants, or VASP the forces on displaced atoms, from which our own scripts take them. The scripts impose the crystal's symmetry and the acoustic sum rule, and find the modes."}, "notes": ["VASP calculated the vibrations at Γ from displacements in vdW-DF-cx, for the relaxed crystal."], "structure": {"cell": {"a": 6.513}, "sites": [["Cd", "4a", 0, 0, 0], ["Te", "4c", 0.25, 0.25, 0.25]], "relaxed_in": "vdW-DF-cx", "starting_structure": "a measured one from the Crystallography Open Database"}, "values": {"lowest_optical_vibration_at_Γ_in_cm⁻¹": 140, "highest_vibration_at_Γ_without_the_longitudinal_shift_in_cm⁻¹": 140}, "notes_on_the_results": {"notes": ["Optical vibrations at Γ in cm⁻¹: 140 (×3). Its kinetic energy is 53% Cd and 47% Te. In a polar crystal these are the transverse frequencies.", "Each element's frequency in cm⁻¹, if one of its atoms moved in every primitive cell, all in step, with the other atoms held, as a root mean square over sites and directions: Cd 102 and Te 96. The root mean square of all the frequencies at Γ, with the three acoustic ones as zero, is 99 cm⁻¹."]}, "run_times": {"this_calculation": ["VASP, vdW-DF-cx forces in one displaced cell for Γ phonons, 2 runs (2 atoms, 8×8×8 k-mesh): 38 to 39 s each on 16 vCPUs (AMD EPYC)."]}}